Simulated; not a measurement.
{"formula": "Rb2TeI6", "space_group": "Fm-3m", "property": "relaxed structure and formation energy", "method": {"name": "r²SCAN+rVV10", "program": "our DFT code", "known_error": "On compounds with a large volume per atom in our tests, it missed measured formation enthalpies by 0.06 eV per atom and volumes by 1.7% on average. Its competing phases and elements may have used one too. Put on one zero, their energies agreed within 0.13 meV per atom in nine of ten, but about one magnetic run in fifty ended in another state."}, "notes": ["A learned potential took the relaxation's first steps, and DFT finished it. No distortion of lower symmetry was looked for, except any that an order of spins or orbitals brings, so the crystal may be unstable against one.", "The values with spin–orbit coupling rest on a further run, with no atom moved. All the others leave it out. In our tests on six compounds, our DFT code and VASP differed by 0.01 eV per atom on average in the coupling's effect on the formation energy.", "The hull is built from a list of measured and predicted phases of these elements, in the same method. Most of those were relaxed by a learned potential and then loosely by DFT, which in a few left the potential's cell as it was.", "The formation energy is relative to bcc Rb, trigonal Te and solid I₂.", "The gap of a halide in r²SCAN+rVV10 is typically 25 to 35% too narrow, by our tests.", "With spin–orbit coupling a gap in r²SCAN+rVV10 is usually too narrow, so it needn't be nearer the real one than the gap without."], "caution": "Some of these results are doubtful; see the notes after them.", "structure": {"cell": {"a": 11.579}, "sites": [["Rb", "8c", 0.25, 0.25, 0.25], ["Te", "4a", 0, 0, 0], ["I", "24e", 0.2535, 0, 0]], "relaxed_in": "r²SCAN+rVV10", "before_relaxation": {"source": "a calculated one from the Materials Cloud three-dimensional crystals database, as copied in the data set Massive Atomic Diversity", "space_group": "Fm-3m", "cell": {"a": 11.494}, "sites": [["Rb", "8c", 0.25, 0.25, 0.25], ["Te", "4a", 0, 0, 0], ["I", "24e", 0.2546, 0, 0]]}}, "values": {"formation_energy_eV_per_atom": -0.876, "energy_above_hull_meV_per_atom": 11, "cohesive_energy_eV_per_atom": 2.31, "band_gap_eV": 1.39, "gap_is_direct": false, "least_direct_gap_eV": 1.77, "density_g_per_cm3": 4.54, "volume_Å3_per_atom": 43.12, "magnetic_order": "none", "formation_energy_with_spin_orbit_eV_per_atom": -0.863, "band_gap_with_spin_orbit_eV": 1.17, "least_direct_gap_with_spin_orbit_eV": 1.49, "dimensions_of_bonding": 3, "is_polar": false, "nearest_neighbours_Å": {"Te–I": 2.93, "Rb–I": 4.09}, "neighbours": {"Rb": "12 I at 4.09 Å [RbI₁₂ cuboctahedron]", "Te": "6 I at 2.93 Å [TeI₆ octahedron]", "I": "1 Te at 2.93 Å and 4 Rb at 4.09 Å"}, "lowest_mixture_of_other_formulas": [{"formula": "TeI4", "space_group": "Pnma", "share_of_atoms": 0.556, "formation_energy_eV_per_atom": -0.13, "structure_is_from": "the Materials Project"}, {"formula": "RbI", "space_group": "Fm-3m", "share_of_atoms": 0.444, "formation_energy_eV_per_atom": -1.71, "structure_is_from": "the Materials Project"}], "energy_above_that_mixture_meV_per_atom": -44}, "measured": ["Measured on Rb2TeI6 (P4/mnc): optical gap 1.46 eV (300 K, diffuse reflectance).", "Measured on Rb2TeI6 (P4/mnc): optical gap 1.43 eV (optical)."], "notes_on_the_results": {"notes": ["The crystal lies 11 meV per atom above another structure of this formula, one built by analogy with a form of K₂TeI₆, in space group P2_1/c. That structure has a formation energy of −0.887 eV per atom and 42.6 Å³ per atom, and is listed with 18 atoms in its primitive cell. On its own mesh of k-points, that structure's gap is 1.8 eV in r²SCAN+rVV10.", "Another structure of this formula, one from the Materials Project in space group P4/mnc, lies 9 meV per atom below the crystal.", "No moments survive from a start with parallel spins.", "The band gap is indirect, from Γ to L. The least direct gap lies at L."]}, "run_times": {"relaxation_and_ground_state": ["Our DFT code, r²SCAN+rVV10 single point, 2 runs (9 atoms): 4 s (16 k-points) and 8 s (3×3×3 k-mesh, spin-polarised) on 4 vCPUs (AMD EPYC).", "Our DFT code, r²SCAN+rVV10 relaxation (9 atoms, 3×3×3 k-mesh, 6 steps): 14 s on 4 vCPUs (AMD EPYC).", "Our DFT code, r²SCAN+rVV10 relaxation (9 atoms, 5×5×5 k-mesh, 3 steps): 8 s on 16 vCPUs (AMD EPYC).", "Our DFT code, r²SCAN+rVV10 single point with band energies, 2 runs (9 atoms, 3×3×3 k-mesh): 7 s (bands at 13 k-points) and 9 s (bands at 22 k-points) on 4 vCPUs (AMD EPYC).", "Our DFT code, r²SCAN+rVV10+SOC single point with band energies, 2 runs (9 atoms, 16 k-points): 9 s (bands at 9 k-points) and 9 s (with a search for the band edges over many further k-points) on 16 vCPUs (AMD EPYC).", "Together these used 9.7 vCPU-minutes."]}}